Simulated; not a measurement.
{"formula": "Ba5Er8Zn4O21", "space_group": "I4/m", "property": "relaxed structure and formation energy", "method": {"name": "r²SCAN", "program": "our DFT code", "known_error": "On compounds of trivalent lanthanides with 4f in the core in our tests, it missed measured volumes by 1.5% and five formation enthalpies by 0.1 eV per atom on average. Its competing phases and elements may have used one too. Put on one zero, their energies agreed within 0.13 meV per atom in nine of ten, but about one magnetic run in fifty ended in another state."}, "notes": ["A learned potential took the relaxation's first steps, and DFT finished it. No distortion of lower symmetry was looked for, except any that an order of spins or orbitals brings, so the crystal may be unstable against one.", "The hull is built from a list of measured and predicted phases of these elements, in the same method. Most of those were relaxed by a learned potential and then loosely by DFT, which in a few left the potential's cell as it was.", "A label such as Ba1 counts that element's sites, in the structure's order.", "The formation energy is relative to bcc Ba, hcp Er (taken without spin, though weak 5d moments would lower that metal by about 20 meV per atom in r²SCAN with 4f frozen), hcp Zn and O₂ molecules.", "Our list of phases has no other structure of this formula, so none was compared.", "Er is calculated as trivalent, with its 4f electrons held in the core, so their moment and levels are left out. Its PAW file is pslibrary's, regenerated with an added f projector that was set by agreement with VASP.", "Holding 4f in the core leaves false steps in formation energy from one lanthanide to the next. In our tests against measurement, and relative to La₂O₃, the sesquioxides in plain r²SCAN are bound too weakly by 0.4 eV for each Pr, 0.25 for Nd and 0.1 for Sm, and too strongly by up to 0.1 for Tb to Er and 0.2 for Tm. Gd's and Lu's, with 4f in the valence, are 0.15 and 0.2 too weak on that scale. The steps are smaller in alloys. The energy above the hull mostly cancels these steps. A frozen 4f shell overstates the lanthanides' contraction. In our r²SCAN tests against measured cells, insulators' volumes were typically 2% too large with Pr or Nd and 1 to 2% too small with Dy to Tm, against 0.5% too large with Y, La or Lu.", "The gap in r²SCAN is usually too narrow, but the 4f levels that are left out, above all Pr's and Tb's, can really lie inside a wide gap, and make the real one narrower still."], "structure": {"cell": {"a": 13.642, "c": 5.661}, "sites": [["Ba", "2a", 0, 0, 0], ["Ba", "8h", 0.1398, 0.4641, 0], ["Er", "8h", 0.168, 0.7525, 0], ["Er", "8h", 0.3577, 0.5881, 0], ["Zn", "8h", 0.0405, 0.2498, 0], ["O", "2b", 0, 0, 0.5], ["O", "8h", 0.0386, 0.6294, 0], ["O", "16i", 0.0482, 0.8226, 0.2502], ["O", "16i", 0.1481, 0.2574, 0.2481]], "relaxed_in": "r²SCAN", "before_relaxation": {"source": "a measured one from the Crystallography Open Database", "space_group": "I4/m", "cell": {"a": 13.718, "c": 5.69}, "sites": [["Ba", "2a", 0, 0, 0], ["Ba", "8h", 0.1401, 0.4646, 0], ["Er", "8h", 0.1682, 0.752, 0], ["Er", "8h", 0.3572, 0.5882, 0], ["Zn", "8h", 0.0395, 0.2511, 0], ["O", "2b", 0, 0, 0.5], ["O", "8h", 0.04, 0.6306, 0], ["O", "16i", 0.0437, 0.8227, 0.2475], ["O", "16i", 0.1495, 0.2552, 0.2488]]}}, "values": {"formation_energy_eV_per_atom": -3.207, "energy_above_hull_meV_per_atom": 0, "band_gap_eV": 3.9, "gap_is_direct": false, "least_direct_gap_eV": 3.96, "density_g_per_cm3": 8.27, "volume_Å3_per_atom": 13.86, "magnetic_order_without_4f_moments": "none", "dimensions_of_bonding": 3, "is_polar": false, "nearest_neighbours_Å": {"Zn–O": 1.97, "Er–O": 2.26, "Ba–O": 2.64}, "neighbours": {"Ba1": "10 O (2 at 2.83 and 8 at 2.88 Å)", "Ba2": "10 O at 2.64 to 3.21 Å and 1 Zn at 3.22 Å", "Er1": "7 O at 2.26 to 2.44 Å and 2 Zn at 2.85 and 3.04 Å", "Er2": "7 O (4 at 2.27, 1 at 2.28 and 2 at 2.38 Å)", "Zn": "5 O (1 at 1.97, 2 at 2.03 and 2 at 2.11 Å) and 2 Er at 2.85 and 3.04 Å [ZnO₅ square pyramid]", "O1": "4 Er at 2.28 Å and 2 Ba at 2.83 Å", "O2": "1 Zn at 1.97 Å, 1 Er at 2.44 Å and 4 Ba (1 at 2.64, 1 at 2.75 and 2 at 2.83 Å)", "O3 and O4": "1 Zn at 2.03 to 2.11 Å, 3 Er at 2.26 to 2.38 Å and 2 Ba at 2.87 to 3.21 Å"}, "shortest_distances_of_other_pairs_Å": {"Er–Er": 3.23, "Ba–Er": 3.42, "Ba–Ba": 3.94}, "lowest_mixture_of_other_formulas": [{"formula": "BaEr2ZnO5", "space_group": "Pnma", "share_of_atoms": 0.829, "formation_energy_eV_per_atom": -3.221, "structure_is_from": "the Materials Project"}, {"formula": "BaEr2O4", "space_group": "Pnma", "share_of_atoms": 0.092, "formation_energy_eV_per_atom": -3.656, "structure_is_from": "the Materials Project"}, {"formula": "Ba2ZnO3", "space_group": "C2/c", "share_of_atoms": 0.079, "formation_energy_eV_per_atom": -2.456, "structure_is_from": "the Materials Project"}], "energy_above_that_mixture_meV_per_atom": -6}, "measured": ["Measured at an unlisted temperature: a = 13.718 Å and c = 5.690 Å (Wong-Ng et al., Powder Diffraction 16, 131, 2001; COD 1526952). The relaxed volume is 1.6% smaller. In the measured cell, the relaxed fractional coordinates put every atom within 0.07 Å of its measured place.", "Measured: volume 14.04 Å³/atom (diffraction)."], "notes_on_the_results": {"notes": ["Through its 10 O, Ba1 shares faces with 8 Er, edges with 4 Er and 4 Zn, and corners with 10 Ba. Through its 10 O, Ba2 shares faces with 4 Ba, 4 Er and 3 Zn, edges with 1 Ba and 2 Er, and corners with 4 Ba, 5 Er and 1 Zn. Through its 7 O, Er1 shares faces with 3 Ba and 1 Zn, edges with 2 Ba, 5 Er and 1 Zn, and corners with 3 Ba, 2 Er and 2 Zn. Through its 7 O, Er2 shares faces with 3 Ba and 2 Er, edges with 1 Ba, 3 Er and 2 Zn, and corners with 2 Ba, 3 Er and 2 Zn. Through its 5 O, Zn shares faces with 3 Ba and 1 Er, edges with 1 Ba and 3 Er, and corners with 1 Ba and 4 Er.", "The relaxed crystal is itself among the listed phases, one from the Materials Project, and the Materials Project or the COD lists a sample in its space group.", "No moments survive from a start with parallel spins.", "The band gap is indirect, from the zone-boundary point k = (1, 0, 0) to the zone-boundary point k = (0.5, 0.5, 0). The least direct gap lies at the zone-boundary point k = (0.5, 0.5, 0). Here k is in the reciprocal axes of the conventional cell."]}, "run_times": {"relaxation_and_ground_state": ["The learned potential PET-OMat, first guess at the structure, which DFT may not use (38 atoms): 9 s on 4 vCPUs (AMD EPYC).", "Our DFT code, r²SCAN single point, 2 runs (38 atoms): 15 s (24 k-points, spin-polarised) and 16 s (81 k-points) on 16 vCPUs (AMD EPYC).", "Our DFT code, r²SCAN relaxation (38 atoms, 24 k-points, 6 steps): 19 s on 16 vCPUs (AMD EPYC).", "Our DFT code, r²SCAN single point with band energies, 2 runs (38 atoms, 24 k-points): 13 s (bands at 8 k-points) and 21 s (bands at 39 k-points) on 16 vCPUs (AMD EPYC).", "Together these used 23 vCPU-minutes."]}}